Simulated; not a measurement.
{"formula": "Ag8GeS6", "space_group": "Pna2_1", "property": "relaxed structure and ground state", "method": {"name": "revPBE+D3", "program": "dft", "in_general": "The crystal is relaxed with density functional theory in a plane-wave PAW code, using revPBE+D3, with spin. That is revPBE, a GGA functional, with the D3(BJ) correction for dispersion forces. DFT starts from a learned potential's guess (PET-MAD or PET-OMat) where that lies near the starting structure, and from the starting structure too where the guess goes far. A few collinear magnetic orders are tried wherever a moment survives, and the relaxation keeps the starting symmetry unless such an order lowers it. All this is at 0 K, for perfectly ordered crystals, without zero-point energy, spin–orbit coupling or a Hubbard U."}, "values": {"volume_Å3_per_atom": 18.92, "density_g_per_cm3": 6.6, "formation_energy_eV_per_atom": -0.135, "band_gap_eV": 0.6, "least_direct_gap_eV": 0.6, "magnetic_order": "none"}, "structure": {"cell": {"a": 14.915, "b": 7.255, "c": 10.491}, "sites": [["Ag", "4a", 0.0119, 0.0099, 0], ["Ag", "4a", 0.0576, 0.2239, 0.2282], ["Ag", "4a", 0.0688, 0.596, 0.9021], ["Ag", "4a", 0.0925, 0.6035, 0.5915], ["Ag", "4a", 0.1374, 0.2697, 0.7657], ["Ag", "4a", 0.216, 0.0117, 0.9696], ["Ag", "4a", 0.2341, 0.8816, 0.5679], ["Ag", "4a", 0.2433, 0.6488, 0.7901], ["Ge", "4a", 0.1232, 0.7229, 0.241], ["S", "4a", 0.0003, 0.7192, 0.1222], ["S", "4a", 0.1162, 0.8564, 0.7528], ["S", "4a", 0.1111, 0.2864, -0.0008], ["S", "4a", 0.1244, 0.4816, 0.3703], ["S", "4a", 0.13, 0.9693, 0.3681], ["S", "4a", 0.24, 0.7324, 0.1108]], "relaxed_in": "revPBE+D3", "starting_structure": "a measured one from the Crystallography Open Database", "before_relaxation": {"space_group": "Pna2_1", "cell": {"a": 15.149, "b": 7.476, "c": 10.589}, "sites": [["Ag", "4a", 0.0169, 0.0104, 0], ["Ag", "4a", 0.0622, 0.2257, 0.2348], ["Ag", "4a", 0.0677, 0.5617, 0.9165], ["Ag", "4a", 0.0813, 0.5908, 0.5939], ["Ag", "4a", 0.127, 0.2231, 0.7741], ["Ag", "4a", 0.2237, 0, 0.9797], ["Ag", "4a", 0.2273, 0.8842, 0.5822], ["Ag", "4a", 0.2412, 0.6277, 0.8034], ["Ge", "4a", 0.1243, 0.7285, 0.2495], ["S", "4a", 0.0046, 0.73, 0.1295], ["S", "4a", 0.1136, 0.8131, 0.763], ["S", "4a", 0.1224, 0.2668, 0.009], ["S", "4a", 0.1225, 0.49, 0.3725], ["S", "4a", 0.1274, 0.9684, 0.3741], ["S", "4a", 0.2418, 0.7335, 0.1275]]}}, "measured": ["Measured at an unlisted temperature: a = 15.149 Å, b = 7.476 Å and c = 10.589 Å (Eulenberger, Monatshefte für Chemie - Chemical Monthly, 1977; COD 9009692). The relaxed volume is 5.3% smaller. In the measured cell, the relaxed fractional coordinates put the farthest atom 0.38 Å from its measured place. One Ag atom's 3 nearest Ag in the measured crystal lie at a mean of 3.10 Å, and in the relaxed one the same atoms lie at a mean of 2.93 Å. Either the calculation or the measurement may be at fault, since published coordinates are often much less sure than the cell."], "notes_on_the_results": {"notes": ["Relaxed Ag₈GeS₆: space group Pna2_1, 60 atoms in the primitive cell, 18.92 Å³ per atom, 6.60 g/cm³", "Neighbours: Ag1 has 4 S (3 at 2.47 to 2.53 and 1 at 3.22 Å) and 4 Ag at 2.93 to 3.35 Å [1 more S at 3.41 Å]. Ag2 has 4 S (1 at 2.57, 2 at 2.59 and 1 at 2.67 Å) and 4 Ag (2 at 2.93, 1 at 2.94 and 1 at 3.09 Å). Ag3 has 4 S (2 at 2.55, 1 at 2.68 and 1 at 2.95 Å) and 5 Ag at 2.88 to 3.29 Å [1 more S at 3.51 Å]. Ag4 has 4 S (3 at 2.52 to 2.74 and 1 at 3.29 Å) and 8 Ag at 2.93 to 3.44 Å [2 more S at 3.58 to 3.68 Å]. Ag5 has 4 S (3 at 2.46 to 2.55 and 1 at 3.02 Å) and 4 Ag at 2.95 to 3.18 Å. Ag6 has 4 S (3 at 2.53 to 2.61 and 1 at 2.94 Å) and 5 Ag at 2.97 to 3.26 Å. Ag7 has 4 S at 2.51 to 2.68 Å and 3 Ag (1 at 2.88, 1 at 2.93 and 1 at 2.97 Å) [AgS₄, with angles of 89 to 144°]. Ag8 has 3 S (1 at 2.44, 1 at 2.45 and 1 at 3.23 Å, the nearest two 169° apart) and 6 Ag at 2.88 to 3.26 Å [1 more S at 3.42 Å]. Ge has 4 S (3 at 2.22 and 1 at 2.23 Å) [GeS₄ tetrahedron, angles 105 to 113°]. S1 and S5 have 1 Ge at 2.22 to 2.23 Å and 4 Ag at 2.44 to 2.74 Å. S2 has 8 Ag at 2.45 to 3.22 Å. S3 has 7 Ag (6 at 2.48 to 2.57 and 1 at 3.29 Å). S4 has 1 Ge at 2.22 Å and 5 Ag (3 at 2.53 to 2.61 and 2 at 2.95 to 3.23 Å). S6 has 1 Ge at 2.22 Å and 3 Ag (1 at 2.46, 1 at 2.53 and 1 at 2.61 Å). The shortest Ag–Ge distance is 3.60 Å.", "DFT ends in this structure both from the starting structure and from a learned potential's guess.", "Formation energy: −0.135 eV per atom, from fcc Ag (space group Fm-3m), Ge (space group Fd-3m) and orthorhombic S₈ (space group Fddd).", "Magnetism: no moments survive from a start with parallel spins.", "Band gap (revPBE+D3): 0.60 eV, direct, at Γ."]}, "run_times": {"this_calculation": ["The learned potential PET-MAD, first guess at the structure, which DFT may not use (60 atoms): 21 s on 4 vCPUs (AMD EPYC).", "revPBE+D3 single point, 5 runs (60 atoms): from 38 s (12 k-points, spin-polarised) to 2.5 min (48 k-points) on 16 vCPUs, summing to 5.7 min.", "revPBE+D3 relaxation, 2 runs (60 atoms): 32 s (12 k-points, 5 steps) and 4.1 min (16 k-points, 8 steps) on 16 vCPUs.", "revPBE+D3 single point with band energies, 2 runs (60 atoms, 24 k-points): 99 s (bands at 4 k-points) and 1.9 min (bands at 58 k-points) on 16 vCPUs (AMD EPYC).", "s-dftd3, D3 dispersion energies at several volumes (60 atoms): 1 s on 4 vCPUs (AMD EPYC).", "Together these used 3.7 vCPU-hours."]}}